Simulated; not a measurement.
{"formula": "Hf4Rh3Cu", "space_group": "I4/mmm", "property": "Bader charges", "method": {"name": "r²SCAN, with Bader's analysis of the density", "program": "our DFT code", "known_error": "In our tests on over 100 crystals, our DFT code's and VASP's mean charges of an element differed by 0.01 e in the median, and by about 0.3 e at most, in perchlorates, where our DFT code's match a calculation with all the electrons."}, "notes": ["Sites are numbered by element in the order of the structure's list, and are given only where an element's atoms differ by 0.05 e or more.", "A Bader charge is not an oxidation state: in a salt it's usually smaller, and in an alloy it also counts how the atoms share the space.", "Our own script averages the atoms' charges, and gives any maximum of the density on a bond between two like atoms of a non-metal or metalloid to those atoms.", "Electrons between the atoms, as in an electride, count as an atom's unless the density has a maximum there.", "The values leave out spin–orbit coupling."], "structure": {"cell": {"a": 4.649, "c": 12.692}, "sites": [["Hf", "8g", 0, 0.5, 0.1248], ["Rh", "2a", 0, 0, 0], ["Rh", "4e", 0, 0, 0.2557], ["Cu", "2b", 0, 0, 0.5]], "relaxed_in": "r²SCAN", "starting_structure": "a calculated one from the Alexandria database"}, "values": {"mean_charges_e": {"Hf": 1.56, "Rh": -1.78, "Cu": -0.89}, "charges_of_unlike_sites_e": {"Rh1": -2.0, "Rh2": -1.67}, "mean_basin_volumes_Å3": {"Hf": 13.7, "Rh": 22.0, "Cu": 16.2}}, "ground_state": {"method": "r²SCAN", "program": "our DFT code", "energy_above_hull_meV_per_atom": 62, "magnetic_order": "none"}, "run_times": {"this_property": ["Our DFT code, r²SCAN single point with Bader charges (8 atoms, 800 k-points): 35 s on 4 vCPUs (AMD EPYC)."]}}